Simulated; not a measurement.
{"formula": "La2CoNi3P4", "space_group": "P-4m2", "property": "magnetocrystalline anisotropy and orbital moments", "method": {"name": "r²SCAN with spin–orbit coupling, in the projected form, by second variation, summed by tetrahedra", "program": "dft", "known_error": "On 20 ferromagnetic metals in our tests, given their measured structures and orders, it had the measured easy direction for 16 and the anisotropy constant within a factor of two for 10, but another order can reverse its sign. r²SCAN has no unique form for spins that can tilt. On 60 random magnets with small cells, in the DFT code but with smearing, older PAW data and coarser k-meshes, the spin–orbit part in its multicollinear form, which we trust less, differed from the projected form's by a median of 21%, and had the other sign for 6. In the projected form, second variation came within 10% of self-consistent runs for 56 of the 58 of those that had both."}, "notes": ["These values belong to the calculated collinear order, which may well not be the real one, and another order would have others.", "The anisotropy is for 0 K, and includes the dipolar energy. We haven't tested the orbital moments against measurements.", "An element's sites are numbered as they come in the structure.", "The remaining notes are on the crystal's structure and ground state.", "r²SCAN puts the magnetic metals Cr, Fe and Co too low in energy beside many of their compounds, so one that has been made can seem unstable, most of all where that element is among its competing phases.", "r²SCAN can give a metal moments that are too large, or that the real one lacks, and can choose the wrong order."], "caution": "The crystal's structure or ground state is in some doubt; see the notes after the results.", "structure": {"cell": {"a": 4.073, "c": 9.308}, "sites": [["La", "2g", 0, 0.5, 0.2516], ["Co", "1a", 0, 0, 0], ["Ni", "1b", 0.5, 0.5, 0], ["Ni", "2g", 0, 0.5, 0.6087], ["P", "1c", 0.5, 0.5, 0.5], ["P", "1d", 0, 0, 0.5], ["P", "2g", 0, 0.5, 0.8712]], "relaxed_in": "r²SCAN", "starting_structure": "a calculated one from the Alexandria database"}, "values": {"anisotropy_constant_MJ_per_m3": 0.062, "anisotropy_energy_meV_per_magnetic_atom": 0.06, "easy_axis": "c", "direction_is_clear_of_the_k_point_error": true, "spin_magnetisation_T": 0.12, "orbital_moments_μB": {"spins along c": {"La": -0.006, "Co": 0.063, "Ni1": 0.029, "Ni2": 0.003}, "spins along a": {"La": -0.005, "Co": 0.05, "Ni1": 0.01, "Ni2": 0.004}}}, "ground_state": {"method": "r²SCAN", "program": "dft", "energy_above_hull_meV_per_atom": 24, "magnetic_order": "ferromagnetic", "kind_of_order_is_decided_in_this_method": false}, "notes_on_the_results": {"notes": ["Spin–orbit coupling is added to the collinear state by second variation. In r²SCAN the spin moments within atomic spheres are Co 1.40, Ni1 0.38, Ni2 −0.04, P3 0.03 μB. The magnetic atoms are taken to be those of Co.", "The easy axis is c. Spins at right angles to it, along a, cost 0.060 meV per magnetic atom more, so K = 0.062 MJ/m³, to within about 0.030 from the k-points and how they are summed.", "In meV per magnetic atom, the energy along a less that along c is made of +0.070 from spin–orbit coupling in second variation with smearing, +0.005 from removing the smearing and −0.015 from the dipolar fields between the atoms (without a sample's shape). Half the change in each element's spin–orbit energy is La −0.016, Co +0.069, Ni +0.005, P +0.009. That splits what two elements cause together equally between them, and would add up to the first part if second order were exact.", "Orbital moments are means over a site's atoms, projected on orthogonalised (Löwdin) atomic orbitals, in second variation, and positive where parallel to the atom's spin.", "The anisotropy field 2|K|/M would be 1.31 T and the hardness 2.35, but no field, magnetic hardness or energy product is given as a value where μ₀M is under 0.2 T.", "The dipolar part is summed over the spin density of the run without spin–orbit coupling. It leaves out each atom's field on itself, taking an atom to be all the points that lie nearest to it. With touching spheres as the atoms, it would be −0.017 meV per magnetic atom, in place of −0.015.", "In its projected form, r²SCAN sees the spin density only along the direction that is being tested, so a tilt of the spins away from that direction has no exchange field.", "The finest k-mesh has 2,592 points. The directions' energies are summed on it by tetrahedra, which have no smearing but converge more slowly with the k-mesh. The density, the spin and orbital moments and the elements' shares have a Gaussian smearing of 0.1 eV. The PAW data and the cutoff, of 561 eV, are the defaults of the DFT code.", "The remaining notes are on the crystal's structure and ground state.", "The magnetic order is undecided, since the lowest states are too close to rank with confidence."]}, "run_times": {"this_property": ["r²SCAN single point (10 atoms, 324 k-points, spin-polarised): 30 s on 4 vCPUs (Intel Xeon).", "NumPy and SciPy, dipolar sum over the spin density: 5 s on 4 vCPUs (Intel Xeon).", "r²SCAN single point with force-theorem magnetic anisotropy, continued from the converged state (10 atoms, 324 k-points, 2,592-point k-mesh for the non-self-consistent bands, spin-polarised): 4.3 min on 4 vCPUs (Intel Xeon).", "Together these used 19 vCPU-minutes."]}}